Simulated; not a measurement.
{"step": "TiF4* + SiI3* → TiF3* + SiFI3*", "face": "C54-TiSi₂(131)", "about": "Part of a network of reactions for the thermal atomic layer deposition of TiSi2 on itself. The slab was cut from the crystal at rev-vdW-DF2's lattice (a = 4.805, b = 8.267, c = 8.541 Å), and is 7.5 Å thick, with its lowest 50% of atoms held and Si and Ti outermost. In rev-vdW-DF2 its surface energy is 10% above that of the lowest face that was tried, (111), at chemical potentials midway between those of the film's equilibria with its two neighbouring solids. In rev-vdW-DF2's tests of this slab with Cl, CO and an adatom, a finer k-mesh than the energies' moved an energy of adsorption by up to 0.01 eV (0.8%), a wider cell (where the site was the same) by 0.008 eV (0.5%), and more held layers by 0.01 eV (0.7%), where the percentages are of those energies' mean size. By rev-vdW-DF2's static energies this ending would take up more Si even at the film's Si-poor limit, so a lone fragment here binds to a face that would probably be partly covered. The film is taken to be this form of the crystal, though it may grow in another, or be amorphous.", "method": "Plane-wave PAW DFT in our DFT code. rev-vdW-DF2 made the structures and vibrations, from starts that learned potentials proposed, and r²SCAN+rVV10, optB88-vdW and RPBE are single points on those structures. optB88-vdW is close kin to rev-vdW-DF2, so their agreement shows little, and RPBE has no dispersion, so it binds large fragments too weakly. A star marks what is adsorbed. Each fragment is alone in its cell on a clean face, where a film that grows is crowded and rough. Energies are electronic, with no zero-point energy unless they say so. The slab is Ti24Si48, with its lowest 36 atoms held, in a cell of 1.11 nm² by 25 Å, with a dipole correction. Its k-mesh is 2×2 shifted for structures and 3×3 shifted for energies, which are extrapolated from a Gaussian smearing of 0.2 eV. Each energy had a search for lower electronic states. rev-vdW-DF2's also tested for a magnet, and the other methods have spin only where it found one. Wavenumbers are with the slab held still, so by the reduced mass the stretch of a bond to one of its atoms is too low, by up to about half where that atom is much the lighter. Reactants and products are each at their lowest found, and apart, from runs that aren't among those timed here. For a metal complex that any cycle doses, a whole silane, H2, O2, O3 and N2O, that is only among the forms in which it lands from the gas. Atoms count as bonded within 1.22 times the sum of their covalent radii plus 0.1 Å, and hollows of different stacking aren't told apart.", "search": "The learned potential PET-MAD began 18 scans and 40 guesses with the bonds half made, and refined the lowest, which it also tried at 24 other places. Another learned potential climbed from 32 copies of the lowest tops. DFT tried 2 of the lowest paths, and a lower one may exist. Moves between sites and conformers are taken to be faster than the step. One calculator jumped between all these structures, which is the likely cause of any warning on its trajectory's energy.", "known_errors": ["Against 15 barriers of small molecules on Ru, Rh, Ir and NiAl, derived from measurements (three are those of functionals that match molecular beams, one of them RPBE), the mean absolute error was 0.41 eV (46% of the mean size) in rev-vdW-DF2, 0.50 (55%) in r²SCAN+rVV10, 0.35 (39%) in optB88-vdW and 0.16 (18%) in RPBE. On average rev-vdW-DF2 put the 7 from the gas 0.56 eV (77%) too low, the 5 splittings on the surface 0.29 eV (31%) too low and the 3 recombinations 0.28 eV (22%) too high. In rev-vdW-DF2, 29 differences between them of over 0.2 eV (0.87 on average) were 58% off, and 86% had the right sign. So rev-vdW-DF2 missed our pass mark (0.2 eV and 25%, with differences under 50% off and 85% right in sign). RPBE met it. Trends between faces are barely tested. No measured case had a halogen, a precursor or a large ligand, or was on Mo or a silicide.", "In all 26 whole reactions that were checked against tabulated enthalpies (of metal halides, carbonyls and RuO₄), all four methods put the way from the gaseous precursor to the film too far uphill, by a mean 1.6 to 1.9 eV a molecule (47% to 57% of the mean size). Their spread doesn't show this error, and how it's shared among the steps is unknown.", "A random 162 steps were searched again on PET-MAD alone, about three times as hard and from another seed. In rev-vdW-DF2 its top was over 0.1 eV lower (about 14% of a typical barrier) in 24, and that much higher in 11. Only 10 of the lower ones were converged saddles that lead to the products, and those were at most 0.5 eV lower.", "As a test of the program alone, VASP made r²SCAN+rVV10 single points on the same structures for 1099 steps of smaller fragments without spin. Its barriers differed from our DFT code's by a mean 0.004 eV (0.6% of their mean size), and by at most 0.03."], "outcome": "On the lowest proposed path DFT couldn't converge this step's saddle, so the barrier is only an estimate, which may be too high or too low. The top is no stationary point: DFT relaxed it with its reacting coordinates held where PET-MAD's path was highest, and with springs on any other bond within the adsorbate that was about to part. ", "reaction_energy_eV": {"rev-vdW-DF2": 0.2, "r²SCAN+rVV10": 0.15, "optB88-vdW": 0.19, "RPBE": 0.24, "range": "0.09 eV, 46% of their mean size (0.05 eV without RPBE)", "signs": "agree"}, "in_rev-vdW-DF2": {"apart": {"TiF4*": "Ti to 2 Si and 2 Ti; F to 1 Ti (×2)", "SiI3*": "I to 1 Ti (×2); Si to 1 Si and 2 Ti", "TiF3*": "Ti to 3 Si and 2 Ti; F to 1 Ti (×2)", "SiFI3*": "F to 1 Ti; Si to 1 Si; I to 1 Ti (×2)"}, "at_the_top": {"bonds_to_the_slab_Å": {"Ti1–Si(s)": [2.6, 2.81, 2.84], "Ti1–Ti(s)": [3.03, 3.06], "F2–Ti(s)": [2.19, 2.2], "F3–Ti(s)": [2.09], "F5–Ti(s)": [2.0], "Si7–Ti(s)": [2.65], "I9–Ti(s)": [2.74]}, "own_bonds_Å": {"Ti1–F3": 1.93, "Ti1–F4": 1.78, "Ti1–F5": 1.97, "F2–Si7": 2.21, "I6–Si7": 2.52, "Si7–I8": 2.55, "Si7–I9": 2.9}, "bader_charge_e": -1.33, "bader_charges_e": {"Ti1": 1.81, "F2": -0.8, "F3": -0.7, "F4": -0.61, "F5": -0.72, "I6": -0.39, "Si7": 0.87, "I8": -0.38, "I9": -0.4}, "work_function_eV": {"clean": 4.38, "with_it": 5.24}, "d_band_centre_of_the_bonded_atoms_when_clean_eV": 1.02, "largest_move_of_a_slab_atom_Å": 0.29, "wavenumbers_cm-1": "102i 16 25 34 47 50 65 72 80 94 99 113 117 139 155 185 199 214 244 290 301 326 352 365 438 492 675", "structure_Å": "Ti1 0.00 0.00 1.69; F2 2.67 -1.19 1.34; F3 1.67 0.89 2.05; F4 -1.17 0.79 2.77; F5 -0.64 -1.84 1.94; I6 5.15 -0.93 3.64; Si7 4.20 -2.63 2.03; I8 2.35 -3.76 3.37; I9 6.17 -4.69 2.59; Si(s) 0.92 -1.10 -0.76; Si(s) -1.72 0.04 -0.54; Si(s) -0.14 1.92 -0.06; Ti(s) -1.10 -2.35 0.06; Ti(s) 2.54 0.65 0.16; Ti(s) 3.47 -2.14 -0.47; Ti(s) 6.47 -5.64 0.04"}}, "run_times": ["a search for a fragment's poses with the learned potential PET-MAD (77 atoms): 715 s on 16 vCPUs (AMD EPYC).", "a search for a step's saddles with the learned potential PET-MAD (81 atoms): 1,796 s on 16 vCPUs (AMD EPYC).", "rev-vdW-DF2 search for a saddle and its ends in our DFT code, with the learned potential PET-MAD choosing the steps (81 atoms): 1,674 s on 16 vCPUs (Intel Xeon).", "rev-vdW-DF2 relaxation of a slab in our DFT code (72 atoms): 31 s on 16 vCPUs (AMD EPYC).", "rev-vdW-DF2 single point on a slab in our DFT code, with a search for lower electronic states, 3 runs (72 to 81 atoms): 14 to 751 s each on 16 vCPUs (AMD EPYC, Intel Xeon).", "r²SCAN+rVV10 single point on a slab in our DFT code, with a search for lower electronic states, 2 runs (72 to 81 atoms): 104 to 146 s each on 16 vCPUs (AMD EPYC).", "optB88-vdW single point on a slab in our DFT code, with a search for lower electronic states, 2 runs (72 to 81 atoms): 31 to 49 s each on 16 vCPUs (AMD EPYC).", "RPBE single point on a slab in our DFT code, with a search for lower electronic states, 2 runs (72 to 81 atoms): 34 to 40 s each on 16 vCPUs (Intel Xeon).", "searches for saddles and their ends with a learned potential, and not DFT (81 atoms): 34 s on one shared H100.", "rev-vdW-DF2 force constants of an adsorbate by finite differences in our DFT code, 2 runs (81 atoms): 561 to 606 s each on 16 vCPUs (Intel Xeon)."]}